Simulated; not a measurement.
{"material": "amorphous Ge₂₆Si₁₄Te₆₀", "family": "selector and phase-change alloys", "design": {"base": "Te", "second": "Si", "second_percent": 14, "third": "Ge", "third_percent": 26, "fourth": null, "fourth_percent": 0}, "nominal_atomic_percent": {"Ge": 26.0, "Si": 14.0, "Te": 60.0}, "method": "One cell of this glass, which learned potentials quenched from the melt and DFT then relaxed. One cell's values scatter about the glass's. The melts were cooled under a load, which was chosen to bring six trial glasses near their measured densities. So fast a quench leaves more disorder than a real glass has, and the composition may really crystallise or unmix. VASP then calculated the cells in r²SCAN+rVV10 at one k-point, without spin. A cell counts as relaxed if no force is over 0.15 eV/Å. A learned potential proposes how the ions follow a strain or a field, and directions in which it slides are pinned. That can leave one cell's modulus a fifth too high. The moduli are Voigt's averages, an upper bound. Neighbours are counted within 0.4 Å of the sum of their covalent radii but not across four-membered rings, and their means are over the atoms. The mean bond length averages each kind of bond's median. The formation energy is from the elements' crystals and molecules, whose runs had their own cutoff and k-meshes, with no correction. The electrons' responses are plain r²SCAN's. The spectrum is of independent electrons on a finer mesh, with the empty bands raised by HSE06's shift. Tauc's line is fitted where α is 100,000 to 400,000 per cm. The index is at 1550 nm, from that spectrum alone. The index leaves out the defects' absorption, below the Tauc gap or under 0.25 eV in r²SCAN. A nearly gapless cell's index can be a fifth from the others'.", "check_against_measurements": {"summary": "Against measurements on chalcogenide films and glasses, this method's mean error, and its root-mean-square error in a change, were: density 3% low and 4% (32 cases, and 1 with no value); Young's modulus 14% low and 20% (32 cases); index 7% high and 11% (18 cases); dielectric constant κ 4% high and 24% (8 cases, and 2 with no value); Tauc gap 22% low and 29% (27 cases). Over amorphous materials of all sorts, they were 1% high and 2% for 50 bond lengths, and 1% high and 13% for 53 coordination numbers. Between like materials the Tauc gap did no better than predicting no change. There were too few cases to judge dielectric constant κ. No formation energy or thermal conductivity was compared.", "properties": {"density": {"bar": "met", "least_change_taken_as_resolved": "10%"}, "Young's modulus": {"bar": "missed, with an error in a change of 20%, against a bar of 13% and 44% for predicting no change", "least_change_taken_as_resolved": "22%"}, "refractive index": {"bar": "missed, with an error in a change of 11%, against a bar of 3.5% and 22% for predicting no change", "least_change_taken_as_resolved": "13%"}, "mean bond length": {"bar": "missed, with an error in a change of 2.7% among films, against a bar of 2% and 22% for predicting no change", "least_change_taken_as_resolved": "4%"}, "mean coordination number": {"bar": "missed, with an error in a change of 13% (15% among films), against a bar of 10% and 69% for predicting no change", "least_change_taken_as_resolved": "17%"}}, "failed": {"Tauc gap, between like materials": "an error in a change of 29%, against a bar of 9% and 24% for predicting no change"}}, "atoms_in_the_cell": {"Ge": 26, "Si": 14, "Te": 60}, "density_g_per_cm3": 4.982, "youngs_modulus_gpa": 24.014, "mean_coordination": 2.78, "mean_bond_length_angstrom": 2.652, "formation_energy_ev_per_atom": 0.032, "refractive_index": 4.042, "tauc_gap_ev": 0.762, "bulk_modulus_gpa": 15.951, "shear_modulus_gpa": 9.613, "hse06_gap_between_levels_at_gamma_ev": 0.613, "failures": ["It gave no response to a field. Its gap in r²SCAN is under 0.25 eV, which is too narrow for a finite field."], "structure_from_the_learned_potential": {"cubic_cell_side_angstrom": 14.839, "positions_angstrom": {"Ge": [[0.395, 10.515, 12.849], [13.986, 14.633, 12.54], [13.949, 2.05, 0.824], [8.196, 11.969, 5.219], [1.738, 4.798, 2.006], [8.104, 2.371, 9.575], [2.883, 0.902, 8.185], [5.352, 14.105, 9.429], [5.68, 1.808, 4.115], [3.753, 5.364, 8.098], [10.123, 4.337, 6.522], [13.327, 4.23, 4.309], [0.441, 13.413, 1.485], [4.411, 0.542, 2.322], [14.13, 10.212, 8.998], [10.133, 8.074, 7.866], [2.864, 10.947, 9.884], [9.754, 5.66, 2.492], [5.341, 10.935, 6.815], [2.009, 4.559, 12.748], [4.05, 8.916, 5.893], [11.189, 11.043, 12.0], [12.666, 8.076, 1.454], [1.426, 4.97, 8.884], [3.829, 11.848, 3.108], [10.613, 2.115, 3.138]], "Si": [[7.233, 14.348, 12.415], [9.503, 7.179, 13.713], [14.44, 12.562, 9.011], [0.678, 2.938, 9.871], [9.157, 14.022, 0.061], [1.824, 8.521, 2.88], [10.463, 5.14, 10.657], [0.67, 9.819, 1.396], [8.21, 5.72, 10.472], [11.499, 14.346, 0.133], [5.168, 3.807, 6.863], [3.371, 7.355, 11.435], [7.983, 13.538, 2.007], [10.854, 11.718, 8.256]], "Te": [[0.061, 6.756, 3.218], [8.933, 11.359, 2.794], [13.011, 12.517, 13.995], [8.601, 4.196, 4.263], [2.942, 6.204, 5.716], [10.584, 9.353, 14.422], [8.111, 14.544, 10.017], [5.154, 3.943, 2.52], [7.08, 2.177, 7.15], [1.97, 10.154, 4.779], [2.691, 2.463, 11.343], [6.686, 3.831, 11.205], [0.514, 2.693, 3.232], [4.847, 7.395, 9.386], [8.109, 1.293, 13.955], [11.95, 1.409, 13.414], [4.215, 5.885, 13.314], [1.546, 9.044, 8.472], [7.772, 7.734, 11.926], [13.605, 3.614, 11.214], [0.102, 12.936, 6.565], [2.286, 11.574, 0.577], [10.698, 2.76, 9.834], [12.164, 13.368, 9.77], [11.954, 4.383, 1.798], [4.769, 14.232, 12.095], [12.379, 14.816, 2.431], [12.419, 10.113, 7.028], [3.897, 2.327, 0.51], [3.993, 7.78, 1.895], [9.364, 10.385, 9.762], [13.37, 10.503, 2.491], [1.009, 6.415, 11.077], [5.751, 5.599, 5.144], [3.17, 9.73, 12.285], [5.55, 11.332, 9.469], [0.111, 6.117, 7.022], [5.598, 13.333, 1.104], [11.942, 6.525, 9.173], [1.377, 13.085, 10.708], [10.422, 7.931, 3.535], [7.661, 9.681, 6.321], [11.244, 5.463, 13.038], [0.211, 1.263, 8.135], [13.288, 9.29, 11.274], [3.26, 2.439, 5.921], [5.741, 8.974, 3.791], [8.222, 0.481, 3.721], [0.16, 4.513, 14.574], [2.313, 14.208, 3.416], [1.016, 0.469, 14.47], [7.961, 6.222, 8.041], [11.512, 6.612, 5.772], [0.126, 8.263, 14.354], [8.007, 6.118, 0.638], [5.879, 13.199, 5.458], [9.981, 13.359, 6.543], [11.882, 2.232, 5.517], [2.796, 13.259, 7.086], [8.401, 12.239, 13.257]]}}, "structure_relaxed_by_dft": {"cubic_cell_side_angstrom": 14.907, "positions_angstrom": {"Ge": [[0.332, 10.526, 12.894], [14.063, 14.745, 12.589], [13.98, 1.975, 0.886], [8.319, 11.922, 5.287], [1.782, 4.644, 1.862], [8.038, 2.407, 9.687], [2.878, 1.048, 8.188], [5.337, 14.194, 9.445], [5.618, 1.959, 4.189], [3.806, 5.416, 8.263], [10.152, 4.143, 6.54], [13.258, 4.187, 4.051], [0.327, 13.446, 1.451], [4.387, 0.621, 2.378], [14.247, 10.305, 9.06], [10.265, 8.014, 7.896], [2.862, 11.076, 9.993], [9.856, 5.647, 2.477], [5.47, 10.915, 6.886], [1.968, 4.494, 12.788], [4.08, 9.044, 5.778], [11.251, 11.091, 12.089], [12.863, 7.992, 1.609], [1.382, 5.156, 8.895], [3.775, 11.961, 3.03], [10.57, 1.956, 3.135]], "Si": [[7.225, 14.426, 12.498], [9.583, 7.31, 13.759], [14.566, 12.657, 9.037], [0.629, 3.042, 9.754], [9.178, 14.071, 0.111], [1.823, 8.541, 2.836], [10.493, 5.157, 10.724], [0.684, 9.831, 1.33], [8.252, 5.787, 10.57], [11.528, 14.33, 0.151], [5.232, 3.903, 6.934], [3.325, 7.398, 11.555], [7.98, 13.562, 2.046], [10.981, 11.739, 8.324]], "Te": [[0.123, 6.704, 3.202], [8.993, 11.392, 2.811], [13.137, 12.57, 14.065], [8.675, 4.192, 4.256], [3.147, 6.356, 5.804], [10.665, 9.476, 14.429], [8.062, 14.637, 10.079], [5.116, 4.078, 2.612], [7.051, 2.167, 7.246], [1.925, 10.194, 4.747], [2.715, 2.552, 11.126], [6.675, 3.926, 11.306], [0.47, 2.663, 3.245], [4.844, 7.471, 9.542], [8.114, 1.28, 14.062], [11.934, 1.314, 13.462], [4.14, 5.882, 13.42], [1.61, 9.151, 8.525], [7.778, 7.788, 12.041], [13.672, 3.436, 11.273], [0.219, 13.034, 6.574], [2.247, 11.653, 0.564], [10.624, 2.735, 9.955], [12.277, 13.478, 9.736], [11.828, 4.119, 1.59], [4.763, 14.327, 12.12], [12.448, 14.806, 2.458], [12.565, 10.145, 7.067], [3.844, 2.428, 0.569], [4.04, 7.818, 1.926], [9.469, 10.416, 9.825], [13.486, 10.494, 2.523], [0.961, 6.434, 11.191], [5.913, 5.663, 5.217], [3.158, 9.808, 12.377], [5.539, 11.379, 9.535], [0.24, 6.612, 7.118], [5.58, 13.481, 1.135], [12.064, 6.358, 9.153], [1.367, 13.231, 10.805], [10.699, 7.835, 3.626], [7.755, 9.627, 6.396], [11.387, 5.673, 13.031], [0.207, 1.356, 8.009], [13.319, 9.306, 11.279], [3.255, 2.631, 5.945], [5.817, 9.044, 3.768], [8.097, 0.366, 3.864], [0.087, 4.458, 14.602], [2.281, 14.288, 3.39], [1.016, 0.46, 14.563], [8.024, 6.303, 8.146], [11.624, 6.442, 5.959], [0.122, 8.254, 14.378], [8.11, 6.272, 0.645], [6.004, 13.179, 5.443], [10.071, 13.368, 6.601], [11.926, 2.198, 5.464], [2.885, 13.442, 7.107], [8.362, 12.314, 13.355]]}}, "run_times": ["melt and quench on a learned NEP in LAMMPS, and an anneal on PET-MAD-S 1.6, 6 runs (100 atoms): 813 to 1,019 s each on 4 vCPUs (AMD EPYC).", "r²SCAN+rVV10 relaxation in VASP, 6 runs (100 atoms): 563 to 2,220 s each on 16 vCPUs (AMD EPYC, Intel Xeon).", "r²SCAN response to a field in VASP, 3 runs (100 atoms): 2,262 to 3,234 s each on 16 vCPUs (AMD EPYC, Intel Xeon).", "r²SCAN+rVV10 force constants in VASP, 3 runs (100 atoms): 664 to 1,184 s each on 16 vCPUs (AMD EPYC).", "r²SCAN+rVV10 elastic constants in VASP, 6 runs (100 atoms): 836 to 1,252 s each on 16 vCPUs (AMD EPYC, Intel Xeon).", "HSE06 levels in VASP, 4 runs (100 atoms): 110 to 237 s each on 16 vCPUs (AMD EPYC, Intel Xeon).", "r²SCAN optical spectrum in VASP, 4 runs (100 atoms): 447 to 585 s each on 16 vCPUs (AMD EPYC).", "r²SCAN response to a field in VASP, with no result: 95 s on 16 vCPUs (AMD EPYC)."]}